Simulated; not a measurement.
{"formula": "BaCu2O2", "space_group": "I4_1/amd", "property": "core-level shift in X-ray photoemission", "of": {"line": "O 1s", "reference": "IrO₂, in space group 136"}, "method": {"name": "r²SCAN without spin–orbit coupling, with a core electron taken out of one atom in a supercell of 80 atoms, and the valence electrons relaxed (ΔSCF). Our own script subtracts the reference crystal's result", "program": "VASP 6.6.1, with our DFT code and pydefect 0.10.1 for a charged supercell's images", "known_error": "In our tests on 16 lines of oxides with a gap, 11 shifts were 0.4 to 1.5 eV above the measured ones, by 1.1 on average, and the others, which were Ti's and those of the narrow-gap Bi₂O₂Se, were up to 0.8 below them."}, "notes": ["The hole leaves the supercell charged. The screening part includes a correction of +0.34 eV for its periodic images, with the electrons' permittivity of 5.4 to 5.6 that our DFT code gives in r²SCAN.", "Counted from the valence band's top, as the known error's measurements of such crystals are too, a shift tells as much of that top as of the atom's charge. Counted from the Fermi level, as most spectra are, the line would lie higher by up to that top's real distance from the conduction band. The top is r²SCAN's, whose error differs between kinds of state, so a small shift between two crystals with unlike tops may be the functional's.", "A positive shift is a higher binding energy than the reference's. The initial-state part is from the level's depth in the ground state, and the screening part is positive where the hole is screened less well than in the reference. Satellites, vibrations and surfaces are left out.", "The level's depth is from the crystal's own cell, and the screening part from two runs of the supercell with the same settings, with the hole and without. There the hole's atom is a species of its own, and the others may have softer PAW files.", "The reference was calculated at its measured structure.", "The remaining notes are on the crystal's structure and ground state.", "r²SCAN puts Cu's and Ag's filled d levels too high, so such a compound's gap is typically 0.8 to 1.5 eV too narrow, and can close."], "structure": {"origin_choice": 2, "cell": {"a": 5.729, "c": 10.033}, "sites": [["Ba", "4a", 0, 0.75, 0.125], ["Cu", "8d", 0, 0, 0.5], ["O", "8e", 0, 0.25, 0.1372]], "relaxed_in": "r²SCAN", "starting_structure": "a measured one from the Crystallography Open Database"}, "values": {"binding_energy_from_the_valence_band_top_eV": 529.52, "binding_energy_shift_eV": -0.48, "initial_state_part_eV": -1.51, "screening_part_eV": 1.03, "counted_from": "the valence band's top", "reference_counted_from": "the Fermi level"}, "ground_state": {"method": "r²SCAN", "program": "our DFT code", "energy_above_hull_meV_per_atom": 0, "magnetic_order": "none"}, "run_times": {"this_property": ["Our DFT code, r²SCAN DFPT permittivity and Born charges with their ground state (10 atoms, 5×5×5 k-mesh, 5×5×5 k-mesh for the density and further k-points of its own for the field's response): 19 s on 16 vCPUs (AMD EPYC).", "pydefect, image-charge correction: 2 s on 4 vCPUs (AMD EPYC).", "Its runs, timed or not, include those on its reference."]}}